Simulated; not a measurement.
{"formula": "HfCo4Ga3", "space_group": "P4/mmm", "property": "relaxed structure and formation energy", "method": {"name": "r²SCAN", "program": "dft", "known_error": "On magnetic metals in our tests, it missed measured formation enthalpies by 0.08 eV per atom and volumes by 2% on average. Its competing phases and elements may have used any of our builds. Put on one zero, their energies agreed within 0.13 meV per atom in nine of ten, but about one magnetic run in fifty ended in another state."}, "notes": ["A learned potential took the relaxation's first steps, and DFT finished it. No distortion of lower symmetry was looked for, except any that an order of spins or orbitals brings, so the crystal may be unstable against one.", "The values with spin–orbit coupling rest on a further run, with no atom moved and the spins started along c. All the others leave it out.", "The hull is built from a list of measured and predicted phases of these elements, in the same method. Most of those were relaxed by a learned potential and then loosely by DFT, which in a few left the potential's cell as it was.", "In our tests the cohesive energies of 22 transition metals missed by 0.4 eV per atom on average, and a compound carries its elements' errors in proportion.", "The states at the Fermi level are averaged over about 0.1 eV.", "A label such as Ga1 counts that element's sites, in the structure's order.", "The formation energy is relative to hcp Hf, ferromagnetic fcc Co (lower in r²SCAN than its usual form) and α-Ga.", "Our list of phases has no other structure of this formula, so none was compared.", "r²SCAN puts the magnetic metals Cr, Fe and Co too low in energy beside many of their compounds, so one that has been made can seem unstable, most of all where that element is among its competing phases. In our tests, the formation energies of CoSb, Co₂P, Zr₂Co, HfCo₂, FeGe, FeSi and Cr₃Si lay about 0.1 to 0.2 eV per atom above measured ones, but those of Pt's alloys with Cr or Fe (CrPt₃, FePt, FePt₃ and Fe₃Pt) lay about as far below.", "r²SCAN can give a metal moments that are too large, or that the real one lacks, and can choose the wrong order."], "values": {"formation_energy_eV_per_atom": -0.305, "energy_above_hull_meV_per_atom": 17, "cohesive_energy_eV_per_atom": 4.53, "band_gap_eV": 0.0, "states_at_fermi_level_per_eV_per_atom": 0.27, "unenhanced_sommerfeld_coefficient_mJ_per_K2_per_mol_of_atoms": 0.65, "density_g_per_cm3": 10.2, "volume_Å3_per_atom": 12.69, "magnetic_order": "antiferromagnetic", "kind_of_order_is_decided_in_this_method": true, "net_moment_μB_per_formula_unit": 0.0, "formation_energy_with_spin_orbit_eV_per_atom": -0.308, "band_gap_with_spin_orbit_eV": 0.0, "states_at_fermi_level_with_spin_orbit_per_eV_per_atom": 0.28, "dimensions_of_bonding": 3, "is_polar": false, "nearest_neighbours_Å": {"Co–Ga": 2.5, "Hf–Co": 2.59}, "neighbours": {"Hf": "8 Co at 2.59 Å and 6 Ga (2 at 2.89 and 4 at 2.96 Å)", "Co": "6 Ga (4 at 2.50 and 2 at 2.59 Å), 2 Hf at 2.59 Å and 5 Co (1 at 2.72 and 4 at 2.96 Å)", "Ga1": "8 Co at 2.50 Å and 2 Hf at 2.89 Å", "Ga2": "8 Co at 2.59 Å, 2 Ga at 2.89 Å and 4 Hf at 2.96 Å", "Ga3": "8 Co at 2.50 Å and 6 Ga (2 at 2.89 and 4 at 2.96 Å)"}, "lowest_mixture_of_other_formulas": [{"formula": "CoGa", "space_group": "Pm-3m", "share_of_atoms": 0.5, "formation_energy_eV_per_atom": -0.189, "structure_is_from": "the Materials Project"}, {"formula": "Co2HfGa", "space_group": "Fm-3m", "share_of_atoms": 0.5, "formation_energy_eV_per_atom": -0.457, "structure_is_from": "the Materials Project"}], "energy_above_that_mixture_meV_per_atom": 17}, "structure": {"cell": {"a": 4.191, "c": 5.779}, "sites": [["Hf", "1a", 0, 0, 0], ["Co", "4i", 0, 0.5, 0.2648], ["Ga", "1b", 0, 0, 0.5], ["Ga", "1c", 0.5, 0.5, 0], ["Ga", "1d", 0.5, 0.5, 0.5]], "relaxed_in": "r²SCAN", "before_relaxation": {"source": "a calculated one from the Alexandria database", "space_group": "P4/mmm", "cell": {"a": 4.183, "c": 5.876}, "sites": [["Hf", "1a", 0, 0, 0], ["Co", "4i", 0, 0.5, 0.2648], ["Ga", "1b", 0, 0, 0.5], ["Ga", "1c", 0.5, 0.5, 0], ["Ga", "1d", 0.5, 0.5, 0.5]]}}, "notes_on_the_results": {"notes": ["The relaxed crystal is itself among the listed phases, one from Alexandria."]}, "run_times": {"relaxation_and_ground_state": ["The learned potential PET-OMat, first guess at the structure, which DFT may not use (8 atoms): 8 s on 4 vCPUs (AMD EPYC).", "r²SCAN single point, 15 runs: from 8 s (8 atoms, 288 k-points, light settings) to 40 s (16 atoms, 144 k-points, spin-polarised, light settings) on 4 vCPUs (AMD EPYC), summing to 5.9 min.", "r²SCAN single point (16 atoms, 432 k-points, spin-polarised): 34 s on 16 vCPUs (AMD EPYC).", "r²SCAN relaxation, 4 runs (spin-polarised): from 10 s (8 atoms, 392 k-points, 5 steps) to 27 s (16 atoms, 200 k-points, 5 steps) on 16 vCPUs (AMD EPYC), summing to 67 s.", "r²SCAN single point, 2 runs (spin-polarised, light settings): 2.4 min (16 atoms, 144 k-points) and 3.7 min (8 atoms, 288 k-points) on 4 vCPUs (AMD EPYC).", "r²SCAN single point with band energies (8 atoms, 864 k-points, bands at 207 k-points, spin-polarised): 22 s on 16 vCPUs (AMD EPYC).", "r²SCAN single point with density of states (8 atoms, 245 k-points, 1,960-point k-mesh for the density of states, spin-polarised): 16 s on 16 vCPUs (AMD EPYC).", "r²SCAN+SOC single point with density of states (8 atoms, 245 k-points, 1,960-point k-mesh for the density of states): 38 s on 16 vCPUs (AMD EPYC).", "Together these used 95 vCPU-minutes."]}}